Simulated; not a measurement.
{"formula": "Mg2SiO4", "space_group": "Pnma", "property": "the gap and the moments in a hybrid functional", "method": {"name": "a hybrid functional, starting from the crystal as relaxed in r²SCAN", "program": "dft", "settings": {"hybrid": "r2SCANh"}, "run_in": "r²SCANh", "as_run": ["The DFT code calculated the crystal as relaxed in r²SCAN, with no atom moved, in r²SCANh, which has 10% exact exchange at every range, with the rest of exchange and correlation from r²SCAN."], "in_general": "Bands and any moments are made self-consistent in the hybrid from the ground state's magnetic order, with atoms held and without spin–orbit coupling. The less a crystal screens, the more exact exchange it needs. In our tests against 125 nonmagnetic solids' measured gaps, HSE06 was mostly nearer where PBE0 gave under 5 eV, which averaged 0.5 too wide. PBE0 was nearer above. Beyond 6.5 eV both fell short. The DFT code gives the levels and the moments, and our own scripts find the band edges among them."}, "notes": ["The DFT code calculated the crystal as relaxed in r²SCAN, with no atom moved, in r²SCANh, which has 10% exact exchange at every range, with the rest of exchange and correlation from r²SCAN."], "structure": {"cell": {"a": 10.183, "b": 5.974, "c": 4.752}, "sites": [["Mg", "4a", 0, 0, 0], ["Mg", "4c", 0.2233, 0.25, 0.4911], ["Si", "4c", 0.4062, 0.25, 0.9259], ["O", "4c", 0.0535, 0.25, 0.722], ["O", "4c", 0.4084, 0.25, 0.266], ["O", "8d", 0.163, 0.5326, 0.2765]], "relaxed_in": "r²SCAN", "starting_structure": "a measured one from the Crystallography Open Database"}, "values": {"band_gap_by_r²SCANh_in_eV": 6.55}, "notes_on_the_results": {"notes": ["Band gap (r²SCANh): 6.55 eV, direct, at Γ. r²SCAN's own gap is 5.66 eV, and direct."]}, "run_times": {"this_calculation": ["r²SCANh single point with band energies (28 atoms, 16 k-points, bands at 4 k-points): 40 s on 16 vCPUs (AMD EPYC)."]}}